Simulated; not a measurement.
{"formula": "Y3RhIn5", "space_group": "P-62m", "property": "optical response and colour of a metal", "method": {"name": "r²SCAN", "program": "dft", "known_error": "In our tests on 21 metals, its reflectance near 633 nm missed the measured one by 4 percentage points in the median, but by 19 to 28 in copper, TiN and AuAl₂, and in an earlier test by 38 in VN."}, "notes": ["The spectrum is that of independent particles, without local fields or spin–orbit coupling. The free electrons' damping isn't calculated, but taken as 0.1 eV. The transitions between bands are smeared by 0.1 eV, and their lifetimes, which would smooth peaks and dips, are left out.", "A reflectance is a flat surface's at normal incidence, and the colour is that of its mirror reflection in daylight. They and ε are means over polarisations. The film is free-standing and has that mean ε, and the sunlight is AM1.5G. The sphere is far smaller than the wavelength, and a value for a range is a mean over photon energy. The dip is the lowest clear local minimum from 390 to 750 nm, and its place is only rough.", "The lowest plasmon is taken as the first energy at which ε₁ rises through zero with an ε₂ under 2, or under 5 if that zero is sharp. The strongest peak of energy loss can lie far higher. Over 8 eV ε₁ often grazes zero, so the plasmon can be many eV wide, and another zero could have counted. Its energy hasn't been tested against measurement."], "values": {"unscreened_plasma_energy_of_free_electrons_eV": 3.07, "least_unscreened_plasma_energy_over_polarisations_eV": 2.82, "polarisation_of_plasmon_and_onset": "across c", "lowest_plasmon_eV": 12.57, "interband_onset_eV": null, "reflectance_percent": {"450 nm": 51, "550 nm": 49, "633 nm": 55, "650 nm": 53}, "permittivity_at_633_nm": {"ε1": 4.5, "ε2": 24}, "dip_in_reflectance": {"wavelength_nm": 500, "reflectance_percent": 47}, "interband_ε2": {"0.5 eV": 39, "0.75 eV": 32, "1 eV": 26, "1.25 eV": 18, "1.5 eV": 18, "2 eV": 23, "3 eV": 16, "5 eV": 7.8}, "colour_CIELAB": {"L*": 76, "a*": 4, "b*": -1, "C*": 4}, "sunlight_absorbed_by_an_opaque_piece_percent": 48, "daylight_through_a_10_nm_film_percent": 24, "width_of_hyperbolic_range_eV": 0.0, "absorption_of_a_small_sphere_in_water_um2_per_um3": {"400 to 700 nm": 13, "700 to 1350 nm": 5.5}, "mean_interband_ε2_from_800_to_2500_nm": 26}, "structure": {"cell": {"a": 7.434, "c": 4.502}, "sites": [["Y", "3f", 0.394, 0, 0], ["Rh", "1a", 0, 0, 0], ["In", "2d", "1/3", "2/3", 0.5], ["In", "3g", 0.7633, 0, 0.5]], "relaxed_in": "r²SCAN", "starting_structure": "a guess, made by putting other elements into another crystal's structure, and relaxing or resizing it with learned potentials"}, "ground_state": {"method": "r²SCAN", "program": "dft", "energy_above_hull_meV_per_atom": 0, "magnetic_order": "none"}, "notes_on_the_results": {"notes": ["The free electrons' plasma energy is 3.07 eV (3.2 across c and 2.8 along c). The plasmon is given for light polarised across c, where the crystal conducts best. That polarisation's ε₁ first rises through zero at 0.69 eV, but with an ε₂ of 35 that is too damped to count as a plasmon. The lowest zero that is sharp, or has little loss, is the plasmon at 12.57 eV.", "Up to 8 eV, the mean ε₂ of the transitions between bands has a local peak of 23 at 1.9 eV. For light polarised across c, the ε₂ of the transitions between bands is already over 1 at 0.3 eV, the lowest energy that is looked at, so no onset is given. A clear window, in which it stays under 1 just above the plasmon, is looked for only where the plasmon lies under 5 eV.", "At 633 nm, by axis, ε is 7.9 + 25i across c and −2.5 + 22i along c. Depending on the polarisation, it reflects 53% across c and 57% along c, a contrast of 4 points.", "Between 0.5 and 5 eV, a small sphere of it in water absorbs with its most prominent peak at 1.21 eV, where its cross-section for each volume is 6.6 μm² per μm³ and ε is 2.1 + 10i for the polarisation that absorbs most. By 5 eV that cross-section has risen further, to 69. The sphere's plasmon needs ε₁ near −3.5 and a small ε₂.", "From 3.16 eV to 4.06 eV, ε₁ is negative for one polarisation and positive for another, and that is the widest of several such stretches. But to count as hyperbolic it has to be larger in size than ε₂ in both, and no such range is 0.05 eV wide. Within that stretch it comes nearest at 3.88 eV, where ε is −5.8 + 12i across c and 1.9 + 12i along c."]}, "run_times": {"this_property": ["r²SCAN single point with independent-particle optics (9 atoms, 360 k-points, 140 bands, k·p interpolation between the k-points): 1.8 min on 4 vCPUs (AMD EPYC)."]}}